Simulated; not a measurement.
{"film": "amorphous InGaZnO₄", "defect": "one added H", "method": "Plane-wave PAW DFT in VASP 6.6.1, with the potentials In_d, Ga_d_GW, Zn, O and H, at 450 eV, in a periodic amorphous cell of about 72 metal atoms, made self-consistent at the one k-point (¼, ¼, ¼). Each run begins with a rough one in PBEsol, which in a charged cell gives a BRMIX warning, as it starts from neutral atoms. Every run is a single point at a structure that r²SCAN relaxed in our DFT code, in a cell that a learned potential had quenched. A defect's structure is a minimum from a search about one site. It needn't be the lowest there, nor its charge the stable one. The cell has one defect for about 100 O, and a uniform background cancels any charge. Its O are matched to the perfect film's by the least movement, which also names any vacant site, and a distance from the defect is from the nearest of that site and its H. r²SCAN and LAK are meta-GGAs, and HSE06 is a screened hybrid. A shift is a core electron's binding energy, as XPS sees it, less its element's mean in the perfect cell. An initial-state shift has no hole, and is that of the depth of r²SCAN's 1s level, for the metals too. A shift with the hole comes from the cost in total energy of taking an electron from one atom's O 1s, In 3d, Ga 2p or Zn 2p shell and out of the cell, while the valence electrons relax, without spin, and the atoms and the other core electrons are held. That cost less the 1s level's depth is set against its mean over eight O, or two atoms of that metal, drawn at random from the perfect cell, and the difference is added to the initial-state shift. A defect's cell is aligned with the perfect one on the levels of the half of the atoms that lie furthest from the defect. The atoms described are any hydroxyl's O, the nearest metal to any H on metal and, where electrons are trapped, the nearby metal or pair of metals whose spheres gain most s electrons in r²SCAN. Beside an H, those must also match the metals that hold the electrons in our DFT code. If that leaves no O or no metal, the most changed one is added, which is that within 4 Å whose 1s level the defect moves most, up or down. In, Ga and Zn count as bonded to O within 2.65, 2.35 and 2.5 Å, and to H within 2.45, 2.2 and 2.25, and H to O within 1.3.", "film's_making": "The film is modelled by 8 cubic, periodic and stoichiometric cells of 168 atoms, with no surface and no hydrogen of their own. A learned potential cooled each from a melt, at 10 K/ps from 1,900 to 700 K, at no pressure. r²SCAN relaxed the cells to zero pressure, though a cube keeps a shear stress of about 1 GPa, and aged them: it put a vacancy (neutral, and +2) or a proton at each O, or a hydride beside each metal atom, relaxed, undid that and relaxed again, and kept any form that was over 0.04 eV lower with no O–O or metal–metal bond. A wider search can still find lower ones. A sputtered or ALD film isn't made so, and its structure may differ.", "known_errors": "An initial-state shift can have the wrong sign beside a defect: in our first 450 or so defects, r²SCAN's hole added 0.4 to 1.0 eV at a hydroxyl, and took 0.3 to 1.0 eV from a metal with trapped electrons, 0.2 ± 0.1 from a hydride's metal and 0.1 ± 0.2 from an O beside a vacancy. Beside a charged defect that was alone, with no free carriers, the shifts would be roughly 0.2 eV higher for each positive charge and lower for each negative one, which can be 100% of them, and that isn't added. The few drawn atoms leave the zero of the shifts with a hole unsure by about 0.04 eV, or 8% of a shift of 0.5 eV. In five defects' cells, a cutoff of 600 eV or four k-points moved r²SCAN's shifts by at most 0.01 eV, or 2% of their mean size. Between gases, such shifts were within about 5% of those of PySCF with all electrons, though each metal had only two or three gases. No larger cell was tried, and no second code has repeated a film.", "lab_check": "Against hydroxyls' measured O 1s shifts in eight crystalline hydroxides and oxyhydroxides, r²SCAN's were 14% (0.16 eV) off on average, mostly too small, which passes our bar of 25%. LAK's and HSE06's were 12% off. In amorphous InGaZnO₄, ZnGa₂O₄ and ZnAl₂O₄, seven separations of O 1s from a metal's line, less the same in that metal's own oxide, were 92% (0.23 eV) off in r²SCAN, which misses that bar, though the sources themselves scatter by 0.1 to 0.3 eV. The shifts of metal–metal bonds in GaSe and InSe had the right sign and were 33% too small, but are too few for a test. No shift at a vacancy or a hydride was checked.", "series": "XPS shifts: added H atoms in amorphous InGaZnO₄", "cell": {"name": "cell 7, site 124", "atoms_with_no_defect": "In24 Ga24 Zn24 O96", "side_Å": 12.85, "film's_density_g/cm³": 5.84}, "charge": "−1", "hydrogen_is": "H on metal", "atoms_within_4_Å_of_the_defect_or_described_below,_by_their_numbers_in_this_cell,_xyz_in_Å": "H 168: 0.00 0.00 0.00; In 12: -1.26 0.66 -1.24; In 16: 0.50 -0.99 1.54; O 116: -1.33 2.32 0.16; O 111: 2.33 1.42 0.14; O 152: 2.31 -1.41 0.41; Ga 43: 2.63 -0.09 -0.88; Ga 25: -1.84 1.29 1.65; O 109: -0.99 -1.21 -2.33; O 157: -0.19 -2.76 0.50; O 133: -2.80 0.13 0.39; O 73: -1.37 -0.37 2.45; O 79: 1.51 -0.17 -2.39; Zn 58: -1.07 -2.82 -1.16; O 124: 1.50 0.35 2.89; O 103: -0.45 2.11 -2.60; O 123: -0.59 2.26 2.77; Ga 36: 2.73 1.39 1.94; Ga 44: 0.77 -1.78 -3.13; Ga 42: 1.22 1.52 -3.15; Zn 56: -0.19 3.58 1.15; Zn 52: -3.09 -1.43 1.74; O 107: 0.88 -3.31 -1.99", "about_this_form": ["This form came from a search for H on metal, which usually isn't the lowest at this charge: in r²SCAN a hydroxyl beside a metal–metal bond is often lower.", "The film doesn't go back once this defect is undone, so its changes include a lasting rearrangement."], "atoms": [{"line": "O 1s of atom 116", "is": "the most changed O within 4 Å", "neighbours_(and_how_many_O_each_metal_has)": "Ga at 1.88 Å (5 O), Zn at 1.96 Å (4 O), In at 2.18 Å (5 O)", "from_the_defect_Å": 2.68, "in_the_perfect_film": "Ga at 1.93 Å (5 O), In at 2.07 Å (5 O), In at 2.18 Å (6 O)", "moved_from_there_Å": 1.85, "initial-state_shift_in_r²SCAN_eV": -0.75, "of_which_the_change_from_the_perfect_film_eV": -0.42, "shift_with_the_hole_eV": {"r²SCAN": -0.9, "LAK": -0.89, "HSE06": -0.93}}, {"line": "In 3d of atom 12", "is": "the nearest metal to an H on metal", "neighbours": "O at 2.15, 2.18, 2.18, 2.26 and 2.30 Å; H at 1.89 Å; nearest metal Ga at 3.02 Å", "from_the_defect_Å": 1.89, "in_the_perfect_film": "O at 2.07, 2.08, 2.17, 2.20 and 2.26 Å; nearest metal Ga at 3.08 Å", "moved_from_there_Å": 0.25, "initial-state_shift_in_r²SCAN_eV": 0.22, "of_which_the_change_from_the_perfect_film_eV": -0.17, "shift_with_the_hole_eV": {"r²SCAN": 0.07, "LAK": 0.09, "HSE06": 0.03}}], "other_atoms_within_4_Å": {"columns": "the atom (and its neighbours), its distance from the defect in Å, its initial-state shift in r²SCAN, and the change in that from the perfect film, in eV", "rows": ["In 16 (5 O and 1 H, was 6 O) 1.90 -0.08 0.13", "O 111 (Ga2Zn) 2.73 0.06 -0.05", "O 152 (In2GaZn) 2.74 0.36 -0.38", "Ga 43 (4 O) 2.78 0.26 -0.07", "Ga 25 (5 O) 2.79 -0.41 -0.16", "O 109 (In2GaZn) 2.80 0.16 -0.22", "O 157 (In2GaZn, was InGaZn2) 2.81 -0.20 0.06", "O 133 (InGa2Zn) 2.83 0.00 -0.27", "O 73 (In2GaZn) 2.83 -0.14 0.20", "O 79 (Ga3) 2.84 0.63 -0.11", "Zn 58 (4 O) 3.23 0.23 0.10", "O 124 (InGaZn2) 3.27 -0.27 -0.18", "O 103 (In2Ga) 3.38 0.25 -0.17", "O 123 (InGaZn2) 3.62 -0.34 -0.21", "Ga 36 (4 O) 3.62 -0.40 -0.27", "Ga 44 (5 O) 3.68 0.36 -0.11", "Ga 42 (4 O) 3.70 -0.02 -0.10", "Zn 56 (4 O) 3.76 0.21 -0.25", "Zn 52 (5 O) 3.82 -0.54 -0.30", "O 107 (In2GaZn) 3.96 0.02 -0.19"]}, "initial-state_shifts_in_r²SCAN_of_the_cell's_96_O": {"mean_change_from_the_perfect_film_of_the_12_within_4_Å_eV": -0.16, "greatest_eV": {"here": 0.74, "at_the_same_sites_in_the_perfect_film": 0.81}, "number_over_+0.8_eV": {"here": 0, "at_the_same_sites_in_the_perfect_film": 1}}, "rough_addition_to_the_shifts_beside_the_defect_if_it_were_alone,_with_no_background_or_free_carriers,_as_a_point_charge_in_the_film's_calculated_static_permittivity_eV": -0.2, "mean_seconds_for_one_hole_on_16_vCPUs,_with_the_last_two_starting_from_r²SCAN's_orbitals": {"the start in PBEsol": 266, "r²SCAN": 421, "LAK": 460, "HSE06": 2536}, "run_times": ["r²SCAN ground state, with core levels and field gradients, in VASP, 2 runs (168 to 169 atoms): 541 to 753 s each on 16 vCPUs (AMD EPYC).", "single points with a core hole in r²SCAN, then LAK, then HSE06, in VASP, 2 runs (169 atoms): 3,401 to 3,968 s each on 16 vCPUs (AMD EPYC, Intel Xeon).", "LAK ground state, with core levels and field gradients, in VASP (169 atoms): 710 s on 16 vCPUs (AMD EPYC).", "HSE06 ground state, with core levels and field gradients, in VASP (169 atoms): 3,695 s on 16 vCPUs (AMD EPYC)."]}